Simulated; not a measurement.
{"formula": "CsH2PO4", "space_group": "P2_1/m", "property": "relaxed structure and ground state", "method": {"name": "LDA", "program": "dft", "in_general": "The crystal is relaxed with density functional theory in a plane-wave PAW code, using LDA, the local density approximation, with spin. DFT starts from a learned potential's guess (PET-MAD or PET-OMat) where that lies near the starting structure, and from the starting structure too where the guess goes far. A few collinear magnetic orders are tried wherever a moment survives, and the relaxation keeps the starting symmetry unless such an order lowers it. All this is at 0 K, for perfectly ordered crystals, without zero-point energy, spin–orbit coupling, a Hubbard U or long-range dispersion forces.", "caveats": ["Its PAW files were made for PBE, and in tests two programs' LDA formation energies typically differed by 0.01 eV per atom, and by 0.02 in oxides.", "In the real crystal, the H of each of the shortest hydrogen bonds lies in one of two places at random. Here it lies midway between them."]}, "values": {"volume_Å3_per_atom": 13.46, "density_g_per_cm3": 3.55, "formation_energy_eV_per_atom": -2.146, "band_gap_eV": 5.43, "least_direct_gap_eV": 5.56, "magnetic_order": "none"}, "structure": {"cell": {"a": 4.823, "b": 6.064, "c": 7.887, "beta": 110.99}, "sites": [["Cs", "2e", 0.4615, 0.25, 0.7367], ["H", "2a", 0, 0, 0], ["H", "2e", 0.6649, 0.25, 0.3554], ["P", "2e", 0.0332, 0.25, 0.2396], ["O", "2e", 0.3658, 0.25, 0.3351], ["O", "2e", 0.8971, 0.25, 0.3916], ["O", "4f", 0.0802, 0.5415, 0.8765]], "relaxed_in": "LDA", "starting_structure": "a calculated one from the Materials Project", "before_relaxation": {"space_group": "P2_1/m", "cell": {"a": 4.949, "b": 6.589, "c": 8.039, "beta": 107.82}, "sites": [["Cs", "2e", 0.4494, 0.25, 0.7318], ["H", "2a", 0, 0, 0], ["H", "2e", 0.6723, 0.25, 0.345], ["P", "2e", 0.0316, 0.25, 0.2298], ["O", "2e", 0.3501, 0.25, 0.318], ["O", "2e", 0.8885, 0.25, 0.3828], ["O", "4f", 0.0796, 0.5555, 0.8802]]}}, "notes_on_the_results": {"notes": ["Relaxed CsH₂PO₄: space group P2_1/m, 16 atoms in the primitive cell, 13.46 Å³ per atom, 3.55 g/cm³", "Neighbours: Cs has 12 O at 3.03 to 3.46 Å [1 more O at 3.99 Å]. H1 has 2 O at 1.20 Å (180° apart). H2 has 2 O at 1.05 and 1.39 Å (171° apart). P has 4 O (1 at 1.51, 2 at 1.54 and 1 at 1.56 Å). O1 has 1 H at 1.39 Å, 1 P at 1.51 Å and 3 Cs (1 at 3.03 and 2 at 3.25 Å). O2 has 1 H at 1.05 Å, 1 P at 1.56 Å and 3 Cs (1 at 3.08 and 2 at 3.46 Å). O3 has 1 H at 1.20 Å, 1 P at 1.54 Å and 3 Cs (1 at 3.03, 1 at 3.30 and 1 at 3.31 Å). The shortest Cs–P distance is 3.72 Å.", "Formation energy: −2.146 eV per atom, from bcc Cs (space group Im-3m), H₂ molecules, black P (space group Cmce; measured enthalpies start from red P or else from white P, which lies higher) and O₂ molecules.", "Magnetism: no moments survive from a start with parallel spins.", "Band gap (LDA): 5.43 eV, indirect, from the zone-boundary point k = (0.5, 0, 0) to Γ. The least direct gap is 5.56 eV, at Γ. Here k is in the reciprocal axes of the conventional cell."]}, "run_times": {"this_calculation": ["The learned potential PET-MAD, first guess at the structure, which DFT may not use (16 atoms): 13 s on 4 vCPUs (Intel Xeon).", "LDA single point, 2 runs (16 atoms): 7 s (54 k-points, spin-polarised) and 8 s (180 k-points) on 4 vCPUs (AMD EPYC).", "LDA relaxation (16 atoms, 54 k-points, 9 steps): 10 s on 4 vCPUs (AMD EPYC).", "LDA single point with band energies (16 atoms, 54 k-points, bands at 101 k-points): 7 s on 16 vCPUs (AMD EPYC).", "LDA single point with band energies (16 atoms, 54 k-points, bands at 10 k-points): 4 s on 4 vCPUs (AMD EPYC).", "Together these used 4.7 vCPU-minutes."]}}